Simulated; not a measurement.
{"property": "adsorption energy", "adsorbate": "N2O", "adsorbate_name": "nitrous oxide", "adsorbate_formula": "N2O", "surface": "bare cubic TaN(100), distorted", "series": ["Adsorption of oxidants on bare cubic TaN(100), distorted, changing the oxidant"], "definition": "The energy of the slab with one adsorbate, less those of the relaxed clean slab and the free adsorbate, so that a negative one means binding. It has no zero-point, thermal or spin–orbit term.", "method": "Plane-wave PAW DFT, with a dipole correction and Gaussian smearing of 0.2 eV, extrapolated to none. r²SCAN+rVV10 relaxed the slabs at a cutoff of 570 eV with a Γ-centred 3×3 mesh. rev-vdW-DF2 and vdW-DF2 each relaxed the lowest structure and its references again, with no search of its own (so a looser form may be lower in it) and with the slab scaled to its own lattice, at 510 eV (570 for vdW-DF2). The free adsorbate is in a box, at Γ with 0.01 eV of smearing. The DFT code's cutoffs are the middle of a smooth edge, and its single points have its search for lower electronic states. The slab's runs have no spin.", "slab": "The slab was cut from the bulk crystal, with 3 atomic layers. The lowest is held at the bulk's places. The best arrangements from annealing with the learned potential PET-MAD-S were at most 0.01 eV lower in DFT. Its cell has 48 Ta and 48 N, and one adsorbate on one side, which is 0.65 per nm².", "search": "The learned potential PET-MAD with D3 and another learned potential proposed poses from 208 starts and 24 further moves. DFT took a few steps in 13 trials, and went on to relax 6. The search was for the whole molecule, and didn't look for its reactions, whose products may lie much lower. Starts were put in contact, so a barrier may lie between the gas and a structure here.", "known_errors": "Against 5 measured energies of small molecules on RuO₂, IrO₂ and TiN, r²SCAN+rVV10 failed our check. It missed them by 0.47 eV on average (41% of their mean), mostly binding too strongly. The other methods' errors in the energies were 31% in rev-vdW-DF2, 17% in vdW-DF2 and 36% in RPBE. Against the RPA on its own structures, on Cu, Ru, Mo and TiN, r²SCAN+rVV10 bound molecules more strongly by 0.42 eV on average (44%, in 38 cases), and atoms and radicals by 0.45 eV (12%, in 17). rev-vdW-DF2 did so by 21% and 13%. In 70 random cases, two searches that were at least as thorough as this one differed by over 0.05 eV in five (by up to 1.2 eV, or about 50%), and in a sixth only one of them found a minimum with the molecule whole. So a lower structure is missed in a few per cent or more. In 25 cases, 1.3 to 2 times the area moved the energy by 0.02 eV on average (1%), and 0.19 at most. On ten metallic faces two more held layers moved CO's and O's energies by 0.06 eV on average (2%), and by 0.13 at most. ", "notes": ["Real cubic TaN has vacancies. This perfect, thin slab distorts, which lifts one top N in four and lowers the energy by about 0.17 eV for each top Ta. That pattern is this cell's, not a measured one, and an adsorbate can change it.", "The energies here count from a higher, metastable form."], "adsorption_energy_eV": {"r²SCAN+rVV10": -1.99, "rev-vdW-DF2": null, "vdW-DF2": null}, "why_null": {"rev-vdW-DF2": "It didn't keep this form in that functional. It is split into N2 (bonded to the surface's Ta) and O (bonded to the surface's Ta). Within the adsorbate 1 N–O bond opened.", "vdW-DF2": "It didn't keep this form in that functional. It is split into N2 (bonded to the surface's Ta) and O (bonded to the surface's Ta). Within the adsorbate 1 N–O bond opened. Within the slab 2 Ta–N bonds opened."}, "lower_product_from_another_start": {"about": "So in r²SCAN+rVV10 the whole adsorbate is at best metastable. The barrier to this wasn't calculated and may be high, and other products may lie lower.", "binding": "It is split into N2 (bonded to the surface's Ta) and O (bonded to the surface's Ta). Within the adsorbate 1 N–O bond opened.", "energy_from_the_same_zero_eV": {"r²SCAN+rVV10": -5.54, "rev-vdW-DF2": -5.14, "vdW-DF2": -5.72}}, "log10_of_the_desorption_rate_per_s": {"about": "Only an estimate, which takes the binding energy for the barrier. Its prefactor of 1e16 per second is assumed, and could be off by two or three powers of ten. Each 0.1 eV of error in the energy is about another, and r²SCAN+rVV10 mostly binds too strongly, so the true rate is probably higher. A reaction may come first.", "150 °C": {"r²SCAN+rVV10": -8}, "300 °C": {"r²SCAN+rVV10": -1}}, "in_r²SCAN+rVV10": {"geometry": {"about": "A bond here is a distance within 0.4 Å of the sum of two covalent radii, or 0.3 Å with H.", "binding": "2 of its N are each bonded to 1 Ta of the surface; its O is bonded to 1 Ta of the surface.", "bonds_to_the_surface": {"adsorbate N (which had bonds to 1 N) to surface Ta (which had 5 N among its neighbours)": {"ang": [1.89], "bond_index_ICOBI": [1.41]}, "adsorbate O (which had bonds to 1 N) to surface Ta (which had 5 N among its neighbours)": {"ang": [1.97], "bond_index_ICOBI": [0.87]}, "adsorbate N (which had bonds to 1 N and 1 O) to surface Ta (which had 5 N among its neighbours)": {"ang": [2.05], "bond_index_ICOBI": [0.69]}}, "height_of_its_lowest_N_over_the_outermost_N_ang": 1.63, "its_most_changed_bonds_free_and_adsorbed_ang": {"N–O": [[1.179, 1.475]], "N–N": [[1.126, 1.375]]}, "angles_free_and_adsorbed_deg": {"at its bonded N": [[180.0], [119.5]]}, "largest_move_in_the_slab_but_for_H_ang": {"N": 0.69}, "shortest_distance_to_its_periodic_images_ang": 10.1}, "parts_of_the_energy_eV": {"straining_the_slab": 2.75, "straining_the_adsorbate": 5.13, "joining_the_two_in_those_shapes": -9.87}, "rVV10's_term_within_the_whole_eV": -0.19, "bader_charges_e": {"net_on_the_adsorbate's_atoms": -1.71, "at_its_closest_bonds_before_and_after": {"adsorbate N (which had bonds to 1 N)": [0.19, -0.69], "adsorbate O (which had bonds to 1 N)": [-0.36, -0.72], "adsorbate N (which had bonds to 1 N and 1 O)": [0.17, -0.3], "surface Ta (which had 5 N among its neighbours)": [1.82, 2.34]}}, "dipole_of_the_free_adsorbate_debye": 0.12, "work_function_clean_and_covered_eV": [3.35, 4.02], "d_band_centre_of_the_clean_site_from_the_fermi_level_eV": {"Ta": 0.56}, "vibrations": {"about": "Harmonic and unscaled. The slab is fixed. Modes against the surface are rough, and those under 100 cm⁻¹ aren't listed.", "free_per_cm": [2343, 1338, 617, 616], "adsorbed_per_cm": [941, 758, 623, 530, 428, 325, 254, 198, 153], "change_of_zero_point_energy_on_adsorption_eV": -0.04}, "other_relaxed_structures": [{"binding": "2 of its N are each bonded to 1 Ta of the surface; its O is bonded to 1 Ta of the surface.", "closest_bonds": ["adsorbate N (which had bonds to 1 N and 1 O) to surface Ta (which had 5 N among its neighbours), 2.02 Å", "adsorbate O (which had bonds to 1 N) to surface Ta (which had 5 N among its neighbours), 2.17 Å"], "energy_from_the_same_zero_eV": -1.91}, {"binding": "2 of its N are each bonded to 1 Ta of the surface.", "closest_bonds": ["adsorbate N (which had bonds to 1 N) to surface Ta (which had 5 N among its neighbours), 1.98 Å", "adsorbate N (which had bonds to 1 N and 1 O) to surface Ta (which had 5 N among its neighbours), 2.23 Å"], "energy_from_the_same_zero_eV": -1.73}], "structure": {"about": "In Å, from the slab's nearest atom, with z along the outward normal.", "cell_ang": [[12.409, 0.0, 0.0], [0.0, 12.409, 0.0], [0.0, 0.0, 22.0]], "adsorbate": ["N -0.03 0.40 1.84", "N 0.26 1.72 1.57", "O -0.80 2.74 1.70"], "nearest_atoms_of_the_slab": ["Ta 0.00 0.00 0.00", "Ta -0.02 2.88 -0.10", "N 1.64 1.32 -0.59", "N -1.51 4.50 -0.28", "N -1.57 1.35 -0.57", "Ta -3.07 3.02 -0.63", "N -1.50 -1.67 -0.28", "N 1.54 -1.71 -0.41", "N 1.54 4.42 -0.37", "Ta 3.23 2.99 -0.58"]}}, "orbital_levels_from_the_vacuum_eV": {"about": "An empty level within 1.2 eV of the vacuum is left out.", "r²SCAN+rVV10": {"free_adsorbate": {"highest_filled": -8.64, "lowest_empty": -1.22}}}, "runs_below": "They are those on the slab with its adsorbate, and any that ran out of memory. The references' had like inputs, and are left out with their warnings. The first steps were stopped after six on purpose, which the DFT code can call a failure.", "run_times": ["run in the DFT code that needed more memory, 21 runs: 147 to 610 s each on 8 vCPUs (AMD EPYC).", "relaxations with a learned potential, and not DFT (99 atoms): 24 s on one shared H100.", "search for poses with the learned potential PET-MAD-S 1.6.0 and D3 (99 atoms): 624 s on 16 vCPUs (AMD EPYC).", "r²SCAN+rVV10 first steps from several poses in the DFT code, 4 runs (99 atoms): 650 to 1,614 s each on 16 vCPUs (AMD EPYC).", "r²SCAN+rVV10 relaxation, 6 runs (99 atoms): 329 to 575 s each on 16 vCPUs (AMD EPYC).", "r²SCAN+rVV10 forces at displaced structures, for vibrations, in the DFT code (99 atoms): 2,659 s on 16 vCPUs (AMD EPYC).", "r²SCAN+rVV10 single point, 4 runs (99 atoms): 443 to 1,101 s each on 16 vCPUs (AMD EPYC).", "rev-vdW-DF2 relaxation, 2 runs (99 atoms): 566 to 1,311 s each on 16 vCPUs (Intel Xeon).", "rev-vdW-DF2 single point, 2 runs (99 atoms): 130 to 145 s each on 16 vCPUs (AMD EPYC).", "vdW-DF2 relaxation, 2 runs (99 atoms): 737 to 1,347 s each on 16 vCPUs (AMD EPYC, Intel Xeon).", "vdW-DF2 single point, 2 runs (99 atoms): 152 to 188 s each on 16 vCPUs (AMD EPYC)."]}